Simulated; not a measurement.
{"step": "cod* → cyclo[CH2CH2CHCHCH2CHCHCH]* + H*", "abbreviations": {"cod": "1,5-cyclooctadiene, C8H12"}, "face": "Rh(100)", "about": "Part of a network of reactions for the thermal atomic layer deposition of Rh on itself. The slab was cut from the crystal at rev-vdW-DF2's lattice (a = 3.811 Å), and is 7.6 Å thick, with its lowest 60% of atoms held. In rev-vdW-DF2 its surface energy is 14% above that of the lowest face that was tried, (111). In rev-vdW-DF2's tests of this slab with Cl, CO and an adatom, a finer k-mesh than the energies' moved an energy of adsorption by up to 0.01 eV (0.6%), a wider cell (where the site was the same) by 0.007 eV (0.4%), and more held layers by 0.02 eV (1.1%), where the percentages are of those energies' mean size.", "method": "Plane-wave PAW DFT in our DFT code. rev-vdW-DF2 made the structures and vibrations, from starts that learned potentials proposed, and r²SCAN+rVV10, optB88-vdW and RPBE are single points on those structures. optB88-vdW is close kin to rev-vdW-DF2, so their agreement shows little, and RPBE has no dispersion, so it binds large fragments too weakly. A star marks what is adsorbed. Each fragment is alone in its cell on a clean face, where a film that grows is crowded and rough. Energies are electronic, with no zero-point energy unless they say so. The slab is Rh80, with its lowest 48 atoms held, in a cell of 1.16 nm² by 25 Å, with a dipole correction. Its k-mesh is 2×2 shifted for structures and 3×3 for energies, which are extrapolated from a Gaussian smearing of 0.2 eV. Each energy had a search for lower electronic states. rev-vdW-DF2's also tested for a magnet, and the other methods have spin only where it found one. Wavenumbers are with the slab held still, so by the reduced mass the stretch of a bond to one of its atoms is too low, by up to about half where that atom is much the lighter. Reactants and products are each at their lowest found, and apart, from runs that aren't among those timed here. Free molecules and solids were relaxed in rev-vdW-DF2 too, in cells and meshes of their own, and each method has one cutoff for them and the slab. Atoms count as bonded within 1.22 times the sum of their covalent radii plus 0.1 Å, and hollows of different stacking aren't told apart.", "search": "The learned potential PET-MAD began 18 scans and 40 guesses with the bonds half made, and refined the lowest, which it also tried at 24 other places. Another learned potential climbed from 32 copies of the lowest tops. DFT tried 4 of the lowest paths, and a lower one may exist. Moves between sites and conformers are taken to be faster than the step. One calculator jumped between all these structures, which is the likely cause of any warning on its trajectory's energy.", "known_errors": ["Against 15 barriers of small molecules on Ru, Rh, Ir and NiAl, derived from measurements (three are those of functionals that match molecular beams, one of them RPBE), the mean absolute error was 0.41 eV (46% of the mean size) in rev-vdW-DF2, 0.50 (55%) in r²SCAN+rVV10, 0.35 (39%) in optB88-vdW and 0.16 (18%) in RPBE. On average rev-vdW-DF2 put the 7 from the gas 0.56 eV (77%) too low, the 5 splittings on the surface 0.29 eV (31%) too low and the 3 recombinations 0.28 eV (22%) too high. In rev-vdW-DF2, 29 differences between them of over 0.2 eV (0.87 on average) were 58% off, and 86% had the right sign. So rev-vdW-DF2 missed our pass mark (0.2 eV and 25%, with differences under 50% off and 85% right in sign). RPBE met it. Trends between faces are barely tested. No measured case had a halogen, a precursor or a large ligand, or was on Mo or a silicide.", "A random 162 steps were searched again on PET-MAD alone, about three times as hard and from another seed. In rev-vdW-DF2 its top was over 0.1 eV lower (about 14% of a typical barrier) in 24, and that much higher in 11. Only 10 of the lower ones were converged saddles that lead to the products, and those were at most 0.5 eV lower.", "As a test of the program alone, VASP made r²SCAN+rVV10 single points on the same structures for 1099 steps of smaller fragments without spin. Its barriers differed from our DFT code's by a mean 0.004 eV (0.6% of their mean size), and by at most 0.03."], "outcome": "The top is a saddle that was converged on DFT's forces, with a negative curvature along its mode. DFT relaxations from its two sides gave the structures before and after it. Those could stop at 0.05 eV/Å, so either may be a shelf and no true minimum.", "top_above_the_reactants_eV": {"rev-vdW-DF2": 0.13, "r²SCAN+rVV10": 0.08, "optB88-vdW": 0.21, "RPBE": 0.23, "range": "0.15 eV, 92% of their mean size (0.13 eV without RPBE)"}, "top_above_the_free_molecule_eV": {"rev-vdW-DF2": -2.23, "r²SCAN+rVV10": -2.73, "optB88-vdW": -2.07, "RPBE": -0.07, "range": "2.66 eV, 150% of their mean size (0.66 eV without RPBE)", "signs": "agree"}, "reaction_energy_eV": {"rev-vdW-DF2": -0.54, "r²SCAN+rVV10": -0.64, "optB88-vdW": -0.49, "RPBE": -0.41, "range": "0.23 eV, 44% of their mean size (0.15 eV without RPBE)", "signs": "agree"}, "rates": {"about": "By transition-state theory, at kT/h over the highest in free energy of the top and the two sides, with no tunnelling, diffusion or count of equivalent paths. Where two fragments meet, a constant is per site, and is to be multiplied by both coverages. The adsorbate's atoms vibrate harmonically on a rigid slab, with imaginary modes and those under 50 cm⁻¹ raised to that, which understates the entropy of what is loosely bound.", "°C": [200, 300, 400], "forward": {"rev-vdW-DF2_zero_point_change_to_the_top_eV": -0.1, "rev-vdW-DF2_prefactor_over_the_top_at_300_°C_per_s": "3.3e+12", "log10_rate_constant_per_s": {"rev-vdW-DF2": [12.2, 12.3, 12.3], "r²SCAN+rVV10": [12.7, 12.7, 12.7], "optB88-vdW": [11.4, 11.6, 11.8], "RPBE": [11.1, 11.4, 11.6], "range": [1.6, 1.3, 1.1], "range_without_RPBE": [1.3, 1.1, 0.9]}}, "backward": {"rev-vdW-DF2_zero_point_change_to_the_top_eV": 0.01, "rev-vdW-DF2_prefactor_over_the_top_at_300_°C_per_s": "3.4e+12", "log10_rate_constant_per_s": {"rev-vdW-DF2": [5.3, 6.6, 7.5], "r²SCAN+rVV10": [4.7, 6.1, 7.0], "optB88-vdW": [5.1, 6.4, 7.3], "RPBE": [5.7, 6.9, 7.7], "range": [1.0, 0.8, 0.7], "range_without_RPBE": [0.6, 0.5, 0.5]}}, "from_the_gas": {"about": "Of an ideal gas that is trapped at every collision, and then either leaves or takes this step, on 15 sites a nm².", "collisions_per_site_and_s_at_10_Pa": [7800.0, 7100.0, 6500.0], "log10_chance_per_collision": {"rev-vdW-DF2": [0.0, 0.0, 0.0], "r²SCAN+rVV10": [0.0, 0.0, 0.0], "optB88-vdW": [0.0, 0.0, 0.0], "RPBE": [-3.5, -3.8, -4.0], "range": [3.5, 3.8, 4.0], "range_without_RPBE": [0.0, 0.0, 0.0]}}}, "in_rev-vdW-DF2": {"apart": {"cod*": "C to 1 Rh (×4)", "cyclo[CH2CH2CHCHCH2CHCHCH]*": "C to 1 Rh (×5)", "H*": "H to 2 Rh"}, "along_the_path": {"before": {"eV_against_the_top_on_the_structures_mesh": -0.01, "parting_C15–H17_Å": 1.25, "bonded": "C to 1 Rh (×5); H to 1 Rh"}, "top": {"eV_against_the_top_on_the_structures_mesh": 0.0, "parting_C15–H17_Å": 1.36, "bonded": "C to 1 Rh (×5); H to 1 Rh"}, "after": {"eV_against_the_top_on_the_structures_mesh": -0.67, "parting_C15–H17_Å": 3.24, "bonded": "C to 1 Rh (×5); H to 2 Rh"}}, "at_the_top": {"bonds_to_the_slab_Å": {"C1–Rh(s)": [2.15], "C3–Rh(s)": [2.13], "C11–Rh(s)": [2.12], "C13–Rh(s)": [2.16], "C15–Rh(s)": [2.28], "H17–Rh(s)": [1.73]}, "own_bonds_Å": {"C1–C3": 1.46, "C3–C5": 1.52, "C5–C8": 1.54, "C8–C11": 1.53, "C11–C13": 1.46, "C13–C15": 1.46, "C15–H17": 1.36, "C1–C18": 1.52, "C15–C18": 1.53}, "bader_charge_e": -0.14, "bader_charges_e": {"C1": -0.1, "C3": -0.1, "C5": 0.04, "C8": 0.05, "C11": -0.08, "C13": -0.1, "C15": -0.06, "C18": 0.06}, "work_function_eV": {"clean": 5.37, "with_it": 4.25}, "d_band_centre_of_the_bonded_atoms_when_clean_eV": -1.69, "largest_move_of_a_slab_atom_Å": 0.2, "wavenumbers_cm-1": "386i 72 88 118 158 182 256 275 304 346 367 412 468 509 567 610 647 657 732 756 787 795 821 855 915 928 963 984 1008 1019 1125 1150 1165 1187 1197 1208 1236 1270 1280 1307 1314 1326 1346 1354 1377 1398 1408 1431 1600 2792 2853 2867 2872 2875 2882 2894 2904 2956 2961 2966", "structure_Å": "C1 0.00 0.00 2.11; H2 -0.48 -0.99 2.26; C3 1.46 -0.14 2.07; H4 1.74 -1.21 2.09; C5 2.45 0.64 2.91; H6 3.45 0.48 2.46; H7 2.50 0.13 3.90; C8 2.28 2.14 3.19; H9 1.66 2.27 4.10; H10 3.27 2.52 3.46; C11 1.71 3.10 2.15; H12 2.23 4.07 2.24; C13 0.27 3.36 2.08; H14 0.02 4.43 2.16; C15 -0.85 2.48 2.43; H16 -1.60 3.03 3.01; H17 -1.76 2.33 1.42; C18 -0.71 1.05 2.96; H19 -1.73 0.69 3.13; H20 -0.23 1.10 3.95; Rh(s) -0.64 0.08 0.05; Rh(s) 2.00 0.10 0.03; Rh(s) 2.06 2.80 0.08; Rh(s) -0.65 2.84 0.19"}}, "notes": ["No barrier was sought between the gas and its adsorbed state."], "run_times": ["a search for a fragment's poses with the learned potential PET-MAD (100 atoms): 699 s on 16 vCPUs (AMD EPYC).", "a search for a step's saddles with the learned potential PET-MAD (100 atoms): 1,477 s on 16 vCPUs (AMD EPYC).", "rev-vdW-DF2 search for a saddle and its ends in our DFT code, with the learned potential PET-MAD choosing the steps, 2 runs (100 atoms): 689 to 4,653 s each on 16 vCPUs (AMD EPYC, Intel Xeon).", "rev-vdW-DF2 relaxation of a slab in our DFT code (80 atoms): 67 s on 16 vCPUs (Intel Xeon).", "rev-vdW-DF2 single point on a slab in our DFT code, with a search for lower electronic states, 3 runs (80 to 100 atoms): 36 to 510 s each on 16 vCPUs (AMD EPYC).", "r²SCAN+rVV10 single point on a slab in our DFT code, with a search for lower electronic states, 2 runs (80 to 100 atoms): 157 to 424 s each on 16 vCPUs (AMD EPYC, Intel Xeon).", "optB88-vdW single point on a slab in our DFT code, with a search for lower electronic states, 2 runs (80 to 100 atoms): 129 to 144 s each on 16 vCPUs (Intel Xeon).", "RPBE single point on a slab in our DFT code, with a search for lower electronic states, 2 runs (80 to 100 atoms): 46 to 153 s each on 16 vCPUs (AMD EPYC, Intel Xeon).", "searches for saddles and their ends with a learned potential, and not DFT (100 atoms): 6 s on one shared H100.", "rev-vdW-DF2 force constants of an adsorbate by finite differences in our DFT code, 4 runs (100 atoms): 598 to 1,721 s each on 16 vCPUs (AMD EPYC, Intel Xeon)."]}